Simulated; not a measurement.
{"formula": "BaLa4Sb5", "space_group": "Immm", "property": "electric field gradients and quadrupole couplings", "method": {"name": "r²SCAN+rVV10", "program": "dft", "known_error": "In our tests on 74 crystals, 83 quadrupole couplings of various elements lay typically 10% from the measured ones, and within 25% four times in five, though small ones can be far off."}, "notes": ["Spin–orbit coupling is left out, which can move the gradients at and beside Sb. In our tests it moved some heavy elements' by next to nothing, and Bi's in Bi₂Se₃ by over half."], "caution": "Some of these results are doubtful; see the notes after them.", "structure": {"cell": {"a": 4.656, "b": 6.621, "c": 23.537}, "sites": [["Ba", "2a", 0, 0, 0], ["La", "4i", 0, 0, 0.2028], ["La", "4i", 0, 0, 0.4001], ["Sb", "2d", 0.5, 0, 0.5], ["Sb", "4j", 0.5, 0, 0.1091], ["Sb", "4j", 0.5, 0, 0.3015]], "relaxed_in": "r²SCAN+rVV10", "starting_structure": "a calculated one from the Alexandria database"}, "values": {"sites": null}, "ground_state": {"method": "r²SCAN+rVV10", "program": "dft", "energy_above_hull_meV_per_atom": 75, "magnetic_order": "none"}, "notes_on_the_results": {"notes": ["The gradients are for atoms at rest. Vzz is the tensor's principal value of largest size, in 10²¹ V/m², and η its asymmetry. C_Q is the size of eQVzz/h, for ¹²¹Sb, which has spin 5/2 and Q = −543 mb (Stone, IAEA, INDC(NDS)-0833, 2021). A site's number counts its element's sites in the structure's order. None is given as a value, since a gradient at Sb didn't settle.", "The gradient at Sb1 didn't settle, since its Vzz of about +0.41 changes by 0.14 on a coarser mesh of k-points.", "At Sb2, Vzz = −2.08 along c and η = 0.88, so ¹²¹Sb has C_Q = 27.4 MHz and its highest NQR line at 7.38 MHz.", "At Sb3, Vzz = −0.69 along a and η = 0.49, so ¹²¹Sb has C_Q = 9.09 MHz and its highest NQR line at 2.61 MHz. A coarser mesh of k-points changes it by 21%.", "By Löwdin's projections, Sb2's p orbital along the axis of Vzz holds 1.30 electrons, and the two across it 1.28 each on average; Sb3's p orbital along the axis of Vzz holds 1.30 electrons, and the two across it 1.29 each on average. These counts move charge from anions to cations, so they compare only between sites with like neighbours, and to about 0.03 electron. In our tests an imbalance of under 0.2 electron followed the gradient poorly.", "Vzz at other sites: Ba −3.64 (with η = 0.81, so of unsure sign), La1 +2.75, La2 +0.49.", "At another element's site that isn't called unsure, a coarser mesh of k-points may change the gradient by up to a quarter, or by 0.04 × 10²¹ V/m² where it is small.", "The remaining notes are on the crystal's structure and ground state.", "Spin–orbit coupling takes the ground state's density of states at the Fermi level from 0.56 to 0.41 per eV per atom. So large a change may come from a sharp peak, and is then unreliable."]}, "run_times": {"this_property": ["r²SCAN+rVV10 single point with electric field gradients, 2 runs (10 atoms): 25 s (560 k-points) and 38 s (1,200 k-points) on 16 vCPUs.", "r²SCAN+rVV10 single point (10 atoms, 288 k-points): 25 s on 16 vCPUs (Intel Xeon).", "Together these used 23 vCPU-minutes."]}}